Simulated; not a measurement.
{"formula": "La2Au12Al7", "space_group": "P-6", "property": "Bader charges", "method": {"name": "r²SCAN, with Bader's analysis of the density", "program": "our DFT code", "known_error": "In our tests on over 100 crystals, our DFT code's and VASP's mean charges of an element differed by 0.01 e in the median, and by about 0.3 e at most, in perchlorates, where our DFT code's match a calculation with all the electrons."}, "notes": ["Sites are numbered by element in the order of the structure's list, and are given only where an element's atoms differ by 0.05 e or more.", "A Bader charge is not an oxidation state: in a salt it's usually smaller, and in an alloy it also counts how the atoms share the space.", "Our own script averages the atoms' charges, and gives any maximum of the density on a bond between two like atoms of a non-metal or metalloid to those atoms.", "Electrons between the atoms, as in an electride, count as an atom's unless the density has a maximum there.", "The values leave out spin–orbit coupling."], "structure": {"cell": {"a": 10.168, "c": 4.387}, "sites": [["La", "1a", 0, 0, 0], ["La", "1d", "1/3", "2/3", 0.5], ["Au", "3j", 0.165, 0.3974, 0], ["Au", "3j", 0.3712, 0.1711, 0], ["Au", "3k", 0.016, 0.7661, 0.5], ["Au", "3k", 0.563, 0.4312, 0.5], ["Al", "1e", "2/3", "1/3", 0], ["Al", "3j", 0.0231, 0.5531, 0], ["Al", "3k", 0.2756, 0.0079, 0.5]], "relaxed_in": "r²SCAN", "starting_structure": "a calculated one from the Alexandria database"}, "values": {"mean_charges_e": {"La": 1.7, "Au": -1.35, "Al": 1.83}, "charges_of_unlike_sites_e": {"Au1": -1.65, "Au2": -1.25, "Au3": -1.09, "Au4": -1.42, "Al1": 1.7, "Al2": 1.79, "Al3": 1.92}, "mean_basin_volumes_Å3": {"La": 21.5, "Au": 24.9, "Al": 7.4}}, "ground_state": {"method": "r²SCAN", "program": "our DFT code", "energy_above_hull_meV_per_atom": 15, "magnetic_order": "none"}, "run_times": {"this_property": ["Our DFT code, r²SCAN single point with Bader charges (21 atoms, 275 k-points): 25 s on 16 vCPUs (AMD EPYC)."]}}